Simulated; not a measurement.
{"formula": "MgGaAlO4", "space_group": "Imma", "property": "Bader charges", "method": {"name": "r²SCAN, with Bader's analysis of the density", "program": "our DFT code", "known_error": "In our tests on over 100 crystals, our DFT code's and VASP's mean charges of an element differed by 0.01 e in the median, and by about 0.3 e at most, in perchlorates, where our DFT code's match a calculation with all the electrons."}, "notes": ["A Bader charge is not an oxidation state: in a salt it's usually smaller, and in an alloy it also counts how the atoms share the space.", "Our own script averages the atoms' charges, and gives any maximum of the density on a bond between two like atoms of a non-metal or metalloid to those atoms.", "The remaining notes are on the crystal's structure and ground state.", "The gap in r²SCAN is typically 20 to 30% too narrow, by our tests."], "caution": "The crystal's structure or ground state is in some doubt; see the notes after the results.", "structure": {"cell": {"a": 5.724, "b": 5.784, "c": 8.156}, "sites": [["Mg", "4c", 0.25, 0.25, 0.25], ["Ga", "4e", 0, 0.25, 0.635], ["Al", "4a", 0, 0, 0], ["O", "8h", 0, 0.0073, 0.2308], ["O", "8i", 0.2289, 0.25, 0.9993]], "relaxed_in": "r²SCAN", "starting_structure": "a calculated one from the Alexandria database"}, "values": {"mean_charges_e": {"Mg": 1.75, "Ga": 1.94, "Al": 2.59, "O": -1.57}, "mean_basin_volumes_Å3": {"Mg": 4.2, "Ga": 8.7, "Al": 3.2, "O": 12.9}}, "ground_state": {"method": "r²SCAN", "program": "our DFT code", "energy_above_hull_meV_per_atom": 18, "magnetic_order": "none"}, "notes_on_the_results": {"notes": ["The remaining notes are on the crystal's structure and ground state.", "The crystal lies 18 meV per atom above another structure of this formula, one from OQMD in space group P4_122."]}, "run_times": {"this_property": ["Our DFT code, r²SCAN single point with Bader charges (14 atoms, 300 k-points): 18 s on 4 vCPUs (AMD EPYC)."]}}